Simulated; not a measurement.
{"formula": "Ca3Sn", "space_group": "P6_3/mmc", "property": "electric field gradients and quadrupole couplings", "method": {"name": "r²SCAN", "program": "dft", "known_error": "In our tests on 74 crystals, 83 quadrupole couplings of various elements lay typically 10% from the measured ones, and within 25% four times in five, though small ones can be far off."}, "notes": ["The gradients are for atoms at rest. Vzz is the tensor's principal value of largest size. A coupling is the size of eQVzz/h, for the isotope's tabulated quadrupole moment Q (Stone, IAEA, INDC(NDS)-0833, 2021).", "Spin–orbit coupling is left out, which can move the gradients at and beside Sn. In our tests it moved some heavy elements' by next to nothing, and Bi's in Bi₂Se₃ by over half."], "caution": "Some of these results are doubtful; see the notes after them.", "structure": {"cell": {"a": 7.169, "c": 5.601}, "sites": [["Ca", "6h", 0.8275, 0.655, 0.25], ["Sn", "2c", "1/3", "2/3", 0.25]], "relaxed_in": "r²SCAN", "starting_structure": "a calculated one from the Alexandria database"}, "values": {"sites": {"Ca": {"Vzz_1e21_V_per_m2": -0.79, "asymmetry": 0.19, "Vzz_axis": "at right angles to c", "isotope": "43Ca", "quadrupole_coupling_size_MHz": 0.782, "highest_NQR_line_MHz": 0.167}, "Sn": {"Vzz_1e21_V_per_m2": -1.92, "asymmetry": 0.0}}}, "ground_state": {"method": "r²SCAN", "program": "dft", "energy_above_hull_meV_per_atom": 50, "magnetic_order": "none"}, "notes_on_the_results": {"notes": ["At Sn, a coarser mesh of k-points may change the gradient by up to a quarter, or by 0.04 × 10²¹ V/m² where it is small."]}, "run_times": {"this_property": ["r²SCAN single point with electric field gradients (8 atoms, 2,160 k-points): 15 s on 16 vCPUs (Intel Xeon).", "r²SCAN single point with electric field gradients (8 atoms, 972 k-points): 38 s on 4 vCPUs (Intel Xeon).", "Together these used 6.5 vCPU-minutes."]}}